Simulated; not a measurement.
{"formula": "Pb2OSe", "space_group": "Pnma", "property": "relaxed structure and formation energy", "method": {"name": "r²SCAN", "program": "dft", "known_error": "On layered and molecular crystals in our tests, it missed measured formation enthalpies by 0.09 eV per atom on average, and without dispersion forces made volumes 4% too large. Its competing phases and elements may have used any of our builds. Put on one zero, their energies agreed within 0.13 meV per atom in nine of ten, but about one magnetic run in fifty ended in another state."}, "notes": ["The values with spin–orbit coupling rest on a further run, with no atom moved. All the others leave it out. In our tests on four compounds of Pb, formation energies lay 0.12 eV per atom below measured enthalpies on average without the coupling, and 0.03 below with it.", "The hull is built from a list of measured and predicted phases of these elements, in the same method. Most of those were relaxed by a learned potential and then loosely by DFT, which in a few left the potential's cell as it was.", "Without spin–orbit coupling, which lowers free atoms of Tl, Pb, Bi and Po, the cohesive energy is too high.", "A label such as Pb1 counts that element's sites, in the structure's order.", "The formation energy is relative to fcc Pb, O₂ molecules and trigonal Se.", "With spin–orbit coupling a gap in r²SCAN is usually too narrow, so it needn't be nearer the real one than the gap without."], "caution": "Some of these results are doubtful; see the notes after them.", "structure": {"cell": {"a": 7.763, "b": 3.925, "c": 13.321}, "sites": [["Pb", "4c", 0.0912, 0.25, 0.2348], ["Pb", "4c", 0.243, 0.25, 0.9563], ["O", "4c", 0.3033, 0.25, 0.3644], ["Se", "4c", 0.0735, 0.25, 0.6385]], "relaxed_in": "r²SCAN", "before_relaxation": {"source": "a calculated one from the Open Quantum Materials Database", "space_group": "Pnma", "cell": {"a": 7.194, "b": 3.984, "c": 13.804}, "sites": [["Pb", "4c", 0.098, 0.25, 0.2379], ["Pb", "4c", 0.2328, 0.25, 0.9624], ["O", "4c", 0.3473, 0.25, 0.3775], ["Se", "4c", 0.098, 0.25, 0.6361]]}}, "values": {"formation_energy_eV_per_atom": -0.843, "energy_above_hull_meV_per_atom": 119, "cohesive_energy_eV_per_atom": 3.59, "band_gap_eV": 1.4, "gap_is_direct": false, "least_direct_gap_eV": 1.59, "density_g_per_cm3": 8.34, "volume_Å3_per_atom": 25.36, "magnetic_order": "none", "formation_energy_with_spin_orbit_eV_per_atom": -0.731, "band_gap_with_spin_orbit_eV": 1.28, "least_direct_gap_with_spin_orbit_eV": 1.46, "dimensions_of_bonding": 2, "is_polar": false, "nearest_neighbours_Å": {"Pb–O": 2.34, "Pb–Se": 2.86}, "neighbours": {"Pb1": "2 O at 2.39 and 2.60 Å (164° apart) and 4 Se (2 at 2.89 and 2 at 3.50 Å)", "Pb2": "2 O at 2.34 Å (114° apart) and 3 Se (1 at 2.86 and 2 at 3.43 Å)", "O": "4 Pb (2 at 2.34, 1 at 2.39 and 1 at 2.60 Å)", "Se": "7 Pb (3 at 2.86 to 2.89 and 4 at 3.43 to 3.50 Å)"}, "shortest_distances_of_other_pairs_Å": {"Pb–Pb": 3.77}, "lowest_mixture_of_other_formulas": [{"formula": "PbO", "space_group": "P4/nmm", "share_of_atoms": 0.5, "formation_energy_eV_per_atom": -1.248, "structure_is_from": "the Materials Project"}, {"formula": "PbSe", "space_group": "Fm-3m", "share_of_atoms": 0.5, "formation_energy_eV_per_atom": -0.676, "structure_is_from": "the Materials Project"}], "energy_above_that_mixture_meV_per_atom": 119}, "notes_on_the_results": {"notes": ["DFT reaches this structure both by itself and after a learned potential has taken the relaxation's first steps. No distortion of lower symmetry was looked for, except any that an order of spins or orbitals brings, so the crystal may be unstable against one.", "Through its 2 O and 4 Se, Pb1 shares faces with 2 Pb, edges with 6 Pb, and corners with 12 Pb (Pb–O/Se–Pb 106 to 171°). Through its 2 O and 3 Se, Pb2 shares edges with 8 Pb, and corners with 8 Pb (Pb–O/Se–Pb 106 to 171°).", "The strongest bonds, judged by their lengths, form layers, and the shortest contact between those is Pb–Se at 3.43 Å.", "Another structure of this formula, one from Alexandria in space group P2_1/m, lies 60 meV per atom below the crystal. That structure has a formation energy of −0.903 eV per atom and 26.3 Å³ per atom, and is listed with 8 atoms in its primitive cell. On its own mesh of k-points, that structure's gap is 1.8 eV in r²SCAN.", "No moments survive from a start with parallel spins.", "The band gap is indirect, from a point near k = (0, 0.2, 0) to Γ. The least direct gap lies at Γ. Here k is in the reciprocal axes of the conventional cell.", "Spin–orbit coupling narrows the gap in r²SCAN little, if at all. In our tests on such compounds of Pb, Bi or Po, that gap was typically 20 to 30% narrower than HSE06's, which may itself be too wide."]}, "run_times": {"relaxation_and_ground_state": ["The learned potential PET-MAD, first guess at the structure, which DFT may not use (16 atoms): 14 s on 4 vCPUs (AMD EPYC).", "r²SCAN single point, 3 runs (16 atoms): from 10 s (16 k-points) to 33 s (24 k-points, spin-polarised) on 4 vCPUs (Intel Xeon), summing to 75 s.", "r²SCAN relaxation, 3 runs (16 atoms, 24 k-points): from 42 s (7 steps) to 73 s (13 steps) on 4 vCPUs (Intel Xeon), summing to 2.6 min.", "r²SCAN relaxation (16 atoms, 120 k-points, 2 steps): 13 s on 16 vCPUs (AMD EPYC).", "r²SCAN single point with band energies, 2 runs (16 atoms, 24 k-points): 13 s (bands at 34 k-points) and 14 s (bands at 39 k-points) on 16 vCPUs (Intel Xeon).", "r²SCAN single point with band energies (16 atoms, 24 k-points, bands at 10 k-points): 18 s on 4 vCPUs (Intel Xeon).", "r²SCAN+SOC single point with band energies, 2 runs (16 atoms, 16 k-points): 20 s (bands at 15 k-points) and 22 s (with a search for the band edges over many further k-points) on 16 vCPUs (Intel Xeon).", "Together these used 40 vCPU-minutes."]}}